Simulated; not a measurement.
{"fragment": "CH3O", "formula": "CH3O", "face": "Al₃Ta(110)", "about": "Part of a network of reactions for the thermal atomic layer deposition of Al3Ta on itself. The slab was cut from the crystal at rev-vdW-DF2's lattice (a = 3.846, c = 8.550 Å), and is 8.1 Å thick, with its lowest 57% of atoms held and Al outermost. In rev-vdW-DF2 it had the lowest surface energy of 23 endings of 9 low-index faces that aren't polar, each in its smallest cell, at chemical potentials midway between those of the film's equilibria with its two neighbouring solids. In rev-vdW-DF2's tests of this slab with Cl, CO and an adatom, a finer k-mesh than the energies' moved an energy of adsorption by up to 0.01 eV (0.7%), a wider cell (where the site was the same) by 0.01 eV (0.6%), and more held layers by 0.04 eV (2.3%), where the percentages are of those energies' mean size.", "method": "Plane-wave PAW DFT. rev-vdW-DF2 made the structures and vibrations, from starts that learned potentials proposed, and r²SCAN+rVV10, optB88-vdW and RPBE are single points on those structures. optB88-vdW is close kin to rev-vdW-DF2, so their agreement shows little, and RPBE has no dispersion, so it binds large fragments too weakly. A star marks what is adsorbed. Each fragment is alone in its cell on a clean face, where a film that grows is crowded and rough. Energies are electronic, with no zero-point energy unless they say so. The slab is Al66Ta18, with its lowest 48 atoms held, in a cell of 1.40 nm² by 25 Å, with a dipole correction. Its k-mesh is 2×2 shifted for structures and 3×3 for energies, which are extrapolated from a Gaussian smearing of 0.2 eV. Each energy had a search for lower electronic states. rev-vdW-DF2's also tested for a magnet, and the other methods have spin only where it found one. Free molecules and solids were relaxed in rev-vdW-DF2 too, in cells and meshes of their own, and each method has one cutoff for them and the slab. Atoms count as bonded within 1.22 times the sum of their covalent radii plus 0.1 Å, and hollows of different stacking aren't told apart. Wavenumbers are with the slab held still, so by the reduced mass the stretch of a bond to one of its atoms is too low, by up to about half where that atom is much the lighter.", "search": "The learned potential PET-MAD relaxed 40 starts, which were made by docking it at random sites. It then tried 16 changes to the lowest. Another learned potential relaxed 96 more starts. DFT relaxed 3 of the proposed structures.", "known_errors": ["Against 9 binding energies of H, O and small molecules on Ru, Rh and Ir, derived from measurements, the mean absolute error was 0.33 eV (29% of the mean size) in rev-vdW-DF2, 0.49 (43%) in r²SCAN+rVV10, 0.33 (29%) in optB88-vdW and 0.29 (25%) in RPBE. In rev-vdW-DF2, all of them were too strong. RPBE's error is mostly that of NH₃ and two alkanes, which it binds too weakly or not at all. In rev-vdW-DF2, 7 differences between them of over 0.2 eV (0.61 on average) were 25% off, and 100% had the right sign. So rev-vdW-DF2 missed our pass mark (0.2 eV and 25%, with differences under 50% off and 85% right in sign). Trends between faces are barely tested. No measured case had a halogen, a precursor or a large ligand, or was on Mo or a compound.", "A random 75 early fragments were searched again, about three times as hard and from another seed. In rev-vdW-DF2 that found a state over 0.1 eV lower (3% of a mean formation energy) in 6 of them, by at most 0.8 eV. The larger ones among them had had about 50 to 65 starts on PET-MAD, where later ones have 112."], "formation_energy_eV": {"reaction": "CH4(g) + H2O(g) → CH3O* + 1.5 H2(g)", "rev-vdW-DF2": -0.44, "r²SCAN+rVV10": -0.38, "optB88-vdW": -0.57, "RPBE": 0.2, "range": "0.77 eV, 194% of their mean size (0.19 eV without RPBE)", "signs": "differ, but only by RPBE's"}, "in_rev-vdW-DF2": {"bonded": "O to 2 Al", "bonds_to_the_slab_Å": {"O5–Al(s)": [1.91, 1.91]}, "own_bonds_Å": {"C1–H2": 1.1, "C1–H3": 1.1, "C1–H4": 1.1, "C1–O5": 1.45}, "bader_charge_e": -0.97, "bader_charges_e": {"C1": 0.45, "H2": 0.01, "H3": 0.01, "H4": 0.02, "O5": -1.46}, "work_function_eV": {"clean": 4.01, "with_it": 3.82}, "largest_move_of_a_slab_atom_Å": 0.1, "wavenumbers_cm-1": "51 97 134 214 330 363 956 1123 1150 1412 1434 1439 2914 2989 3007", "poses_and_their_eV_above_it_on_the_structures_mesh": [["O to 2 Al", 0.0], ["O to 2 Al", 0.13]], "structure_Å": "C1 0.00 0.00 2.47; H2 0.88 0.66 2.36; H3 -0.92 0.61 2.41; H4 0.04 -0.52 3.43; O5 0.00 -0.98 1.41; Al(s) -1.36 -1.25 0.09; Al(s) 1.36 -1.25 0.09"}, "run_times": ["a search for a fragment's poses with the learned potential PET-MAD (89 atoms): 187 s on 16 vCPUs (AMD EPYC).", "relaxations with a learned potential, and not DFT (89 atoms): 16 s on one shared H100.", "rev-vdW-DF2 relaxation of a slab, 4 runs (84 to 89 atoms): 35 to 223 s each on 16 vCPUs (AMD EPYC, Intel Xeon).", "rev-vdW-DF2 single point on a slab, with a search for lower electronic states, 3 runs (84 to 89 atoms): 18 to 240 s each on 16 vCPUs (AMD EPYC).", "r²SCAN+rVV10 single point on a slab, with a search for lower electronic states, 2 runs (84 to 89 atoms): 126 to 155 s each on 16 vCPUs (AMD EPYC).", "optB88-vdW single point on a slab, with a search for lower electronic states, 2 runs (84 to 89 atoms): 29 to 66 s each on 16 vCPUs (AMD EPYC).", "RPBE single point on a slab, with a search for lower electronic states, 2 runs (84 to 89 atoms): 28 to 55 s each on 16 vCPUs (AMD EPYC).", "rev-vdW-DF2 force constants of an adsorbate by finite differences in the DFT code (89 atoms): 1,871 s on 16 vCPUs (Intel Xeon)."]}